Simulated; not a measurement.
{"formula": "LiRhF6", "space_group": "R-3", "property": "infrared spectrum", "method": {"name": "r²SCAN, from the harmonic vibrations at Γ and the Born charges, with those charges from Berry phases, and with the electronic permittivity in HSE06", "program": "dft", "known_error": "In our tests of r²SCAN on 200 measured infrared and Raman lines of 41 crystals, half of the frequencies were within 1.6% and nine in ten within 7%, soft ones worst, but no intensity was compared with a measurement; none of those tests was on a magnet."}, "notes": ["In our tests HSE06's electronic permittivity was 5% below the measured one in MnO, and 7 to 25% below PBEsol+U's in four oxides.", "By symmetry, the optical modes are 3Ag + 3Eg, seen in Raman spectra alone; and 4Au + 4Eu, seen in infrared spectra alone.", "Only a few kinds of bond are examined in naming a mode's motion, so it may also stretch others.", "The magnetic order has less symmetry than the atoms, and the modes are averaged over its domains, so any splitting that it causes is left out.", "The lines are at their harmonic, transverse frequencies. Stability away from Γ wasn't calculated. Intensities are areas, averaged over directions and for a mole of the formula as it's written. A relative one has the largest as 100, and is null where symmetry forbids the line. Brackets give the direction of the field that is absorbed. Only the main shares of the kinetic energy are given.", "The remaining notes are on the crystal's structure and ground state.", "r²SCAN can choose the wrong magnetic order, or give one to a crystal that really has none."], "caution": "The crystal's structure or ground state is in some doubt; see the notes after the results.", "values": {"infrared_active_lines": 8, "strongest_line_cm-1": 632, "its_intensity_km_per_mol": 867, "total_intensity_km_per_mol": 2569, "highest_polar_longitudinal_frequency_cm-1": 714, "lines": [{"frequency_cm-1": 110, "symmetry": "Eg", "relative_intensity": null, "raman_active": true, "kinetic_energy": "F 100%", "motion": "turns RhF₆ groups"}, {"frequency_cm-1": 149, "symmetry": "Ag", "relative_intensity": null, "raman_active": true, "kinetic_energy": "F 100%", "motion": "turns RhF₆ groups"}, {"frequency_cm-1": 209, "symmetry": "Eu (⊥ c)", "relative_intensity": 7, "raman_active": false, "kinetic_energy": "F 95%", "motion": "bends RhF₆ groups"}, {"frequency_cm-1": 243, "symmetry": "Au (∥ c)", "relative_intensity": 10, "raman_active": false, "kinetic_energy": "F 77%, Li 23%", "motion": "bends RhF₆ groups"}, {"frequency_cm-1": 257, "symmetry": "Eg", "relative_intensity": null, "raman_active": true, "kinetic_energy": "F 100%", "motion": "bends RhF₆ groups"}, {"frequency_cm-1": 272, "symmetry": "Ag", "relative_intensity": null, "raman_active": true, "kinetic_energy": "F 100%", "motion": "bends RhF₆ groups"}, {"frequency_cm-1": 276, "symmetry": "Au (∥ c)", "relative_intensity": 21, "raman_active": false, "kinetic_energy": "F 70%, Rh 17%", "motion": "bends RhF₆ groups"}, {"frequency_cm-1": 277, "symmetry": "Eu (⊥ c)", "relative_intensity": 41, "raman_active": false, "kinetic_energy": "Li 50%, F 36%"}, {"frequency_cm-1": 318, "symmetry": "Au (∥ c)", "relative_intensity": 28, "raman_active": false, "kinetic_energy": "Li 60%, F 33%"}, {"frequency_cm-1": 326, "symmetry": "Eu (⊥ c)", "relative_intensity": 45, "raman_active": false, "kinetic_energy": "F 47%, Li 42%", "motion": "bends RhF₆ groups"}, {"frequency_cm-1": 485, "symmetry": "Eg", "relative_intensity": null, "raman_active": true, "kinetic_energy": "F 100%", "motion": "stretches Rh–F antisymmetrically"}, {"frequency_cm-1": 632, "symmetry": "Eu (⊥ c)", "relative_intensity": 100, "raman_active": false, "kinetic_energy": "F 71%, Rh 28%", "motion": "stretches Rh–F antisymmetrically"}, {"frequency_cm-1": 635, "symmetry": "Ag", "relative_intensity": null, "raman_active": true, "kinetic_energy": "F 100%", "motion": "stretches Rh–F symmetrically"}, {"frequency_cm-1": 643, "symmetry": "Au (∥ c)", "relative_intensity": 45, "raman_active": false, "kinetic_energy": "F 69%, Rh 29%", "motion": "stretches Rh–F antisymmetrically"}]}, "structure": {"cell": {"a": 4.96, "c": 13.51}, "sites": [["Li", "3a", 0, 0, 0], ["Rh", "3b", 0, 0, 0.5], ["F", "18f", 0.0154, 0.3741, 0.2472]], "relaxed_in": "r²SCAN", "starting_structure": "a measured one from the Crystallography Open Database"}, "ground_state": {"method": "r²SCAN", "program": "dft", "energy_above_hull_meV_per_atom": 0, "magnetic_order": "antiferromagnetic"}, "notes_on_the_results": {"notes": ["The Born charges, as means over directions and each element's atoms, are 1.45 for Li, 4.07 for Rh and −0.92 for F. A line's dipole needn't follow from the mean Born charges, since their principal values run from −1.82 to −0.46 for F.", "The remaining notes are on the crystal's structure and ground state.", "In its magnetic order, a distortion strains the crystal by up to 0.8% and shifts atoms by up to 0.02 Å, which is averaged out in the structure that is given.", "Without a U, the gap in r²SCAN of a compound with moments on an open d shell can be several times too narrow.", "The ground state leaves out spin–orbit coupling, which is strong on Rh, and can change or remove the moments, and with them the order and any gap."]}, "run_times": {"this_property": ["r²SCAN finite-difference Γ-point phonons with their ground state (16 atoms, 200 k-points, spin-polarised): 10 min on 16 vCPUs (AMD EPYC).", "r²SCAN single point with Berry-phase polarisation, 25 runs (16 atoms, 280 k-points, spin-polarised): 16 to 52 s each on 16 vCPUs (AMD EPYC), summing to 18 min.", "HSE06 single point (16 atoms, 48 k-points, spin-polarised): 38 s on 16 vCPUs (AMD EPYC).", "HSE06 DFPT permittivity and Born charges with their ground state (16 atoms, 48 k-points, further k-points of its own for the field's response, spin-polarised): 4.2 min on 32 vCPUs (AMD EPYC).", "Together these used 9.8 vCPU-hours."]}}